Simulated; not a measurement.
{"formula": "Ba2YTaO6", "space_group": "I4/m", "property": "doping limits", "method": {"name": "r²SCAN supercells of the charged native defects, at one k-point, corrected for their size, and set against HSE06's band edges", "program": "VASP 6.6.1, with our DFT code for the band edges and the permittivity, and pydefect 0.10.1 for the correction", "known_error": "Where two crystals' limits differed by 0.75 eV or more, the one with the lower value had reached the higher measured carrier density in 26 of 26 p-type pairs, mostly against three oxides, and 36 of 47 n-type ones, and in wide gaps the limits can be too hopeful by 0.7 eV or more."}, "notes": ["The limits are from vacancies of Ba, Y, Ta and O; interstitial Ba, Y, Ta and O; the antisites O on Ba, O on Y, O on Ta, Ba on O, Y on O, Y on Ba, Ta on O, Ta on Ba, Ta on Y, Ba on Y and Y on Ta. Net charges are in brackets, with any spin. With its electrons paired, each is taken at its usual charges, or, if it has none, at growing charges of both signs, up to one that is too great for it, and beyond 4 only as far as its ions' full charges lead. Unpaired electrons are tried where one of those states has a level for them. A listed state needn't be the defect's stable one anywhere in the gap, and at a high charge may include carriers that the host traps beside it. The supercell has 60 atoms, and its images lie 10.3 Å apart. There, at one mean-value k-point, away from Γ, VASP relaxed 128 defect structures with PBEsol, and then, with r²SCAN, each defect's best at each charge that it held. A relaxation stops, often at its first step in the second functional, once it is predicted to gain under 4 meV more in the first or 8 meV in the second, and that gain is counted. One that runs out of steps may have up to 50 meV left. The size correction (after Kumagai and Oba) uses a static permittivity of 34 to 36 by axis.", "A limit is the Fermi level at which the first of these native defects costs nothing, and says nothing of whether a dopant dissolves or is shallow.", "The remaining notes are on the crystal's structure and ground state.", "In a wide-gap oxide of Ti, V, Nb, Ta, Mo or W, the gap in r²SCAN is typically 0 to 15% below the measured edge of absorption, by our tests."], "values": {"host_band_gap_eV": 5.06, "p_type_limit_above_valence_band_eV": 1.16, "n_type_limit_below_conduction_band_eV": 0.14, "growth_for_these_limits": "the best for each doping"}, "structure": {"cell": {"a": 5.965, "c": 8.48}, "sites": [["Ba", "4d", 0, 0.5, 0.25], ["Y", "2a", 0, 0, 0], ["Ta", "2b", 0, 0, 0.5], ["O", "4e", 0, 0, 0.2645], ["O", "8h", 0.2394, 0.29, 0]], "relaxed_in": "r²SCAN", "starting_structure": "a calculated one from the Materials Project"}, "ground_state": {"method": "r²SCAN", "program": "our DFT code", "energy_above_hull_meV_per_atom": 0, "magnetic_order": "none"}, "notes_on_the_results": {"notes": ["Aligned by the mean electrostatic potential, HSE06's valence-band top lies 0.73 eV below r²SCAN's, and its conduction-band bottom 0.28 eV above r²SCAN's, whose gap is 4.05 eV with the supercell's settings. These values leave out spin–orbit coupling, which narrows the ground state's gap by 0.07 eV. HSE06 can make a gap this wide too narrow, and both limits too hopeful. In our tests the limits were up to 0.7 eV too hopeful in main-group oxides and nitrides, and the gaps fell shortest in salts, while those of titanates and a tantalate were about right. The chemical potentials are bounded by the crystal's competing phases, calculated in our DFT code with r²SCAN at 0 K, and by O₂ at 1000 K and 1 bar, with free energies from CODATA and the NIST-JANAF tables. Any lower form of its own formula is ignored.", "p-type limit: 1.16 eV, counted from the valence-band top into the gap. With the Fermi level there, Ta on Y (2+) costs nothing. This is in the growth that favours p-type doping most, with chemical potentials, counted from the elements at 0 K, of −4.42 eV for Ba, −8.14 eV for Y, −11.20 eV for Ta and −1.10 eV for O, in equilibrium with O₂ gas at 1000 K and 1 bar, solid BaO from the Materials Project and solid BaY₂O₄ from the Materials Project.", "In that growth, with the Fermi level at the valence-band top, the formation energies, in the order in which the donors would pin it, are −2.32 eV for Ta on Y (2+), −1.99 eV for the O vacancy (2+), −0.20 eV for Y on O (5+), 0.23 eV for Ta on O (7+), 1.11 eV for Ba on O (4+), 1.64 eV for interstitial Ta (5+), 2.60 eV for Ta on O (6+, spin 1/2), 1.48 eV for interstitial Y (3+), 0.59 eV for Y on Ba (+), 2.02 eV for Ta on Ba (3+), 2.97 eV for Y on O (4+, spin 1/2), 4.66 eV for interstitial Ta (4+, spin 1/2), 5.84 eV for Ta on O (5+), 4.12 eV for interstitial Ba (3+, spin 1/2), 1.54 eV for the O vacancy (+, spin 1/2), 5.14 eV for Ba on O (3+, spin 1/2), 4.02 eV for interstitial Ba (2+), 8.86 eV for Ta on O (4+, spin 1/2), 6.83 eV for Y on O (3+), 2.56 eV for Ta on Y (+, spin 1/2), 5.34 eV for Ta on Ba (2+, spin 1/2), 12.28 eV for Ta on O (3+, spin 1), 9.31 eV for Ba on O (2+, spin 1), 5.33 eV for O on Y (+), 11.02 eV for Y on O (2+, spin 1/2), 6.90 eV for O on Ta (+, spin 1), 16.05 eV for Ta on O (2+, spin 1/2), 13.72 eV for Ba on O (+, spin 1/2), 15.66 eV for Y on O (+) and 20.23 eV for Ta on O (+, spin 1). Where a defect costs more at a greater charge, by these energies it never takes that charge with the Fermi level in the gap. Ta on Y (2+) has 6 O at 2.02 Å, where Y had 6 O at 2.24 Å.", "n-type limit: 0.14 eV, counted from the conduction-band bottom into the gap. With the Fermi level there, the Ba vacancy (2−), the Y vacancy (3−) and Y on Ta (2−) cost nothing. By HSE06's edges that is too near the edge to tell whether n-type doping is hindered. This is in the growth that favours n-type doping most, with chemical potentials, counted from the elements at 0 K, of −0.95 eV for Ba, −2.08 eV for Y, 0.00 eV for Ta and −5.13 eV for O, in equilibrium with elemental Ta.", "In that growth, with the Fermi level at the conduction-band bottom, the formation energies, in the order in which the acceptors would pin it, are −0.28 eV for the Ba vacancy (2−), −0.41 eV for the Y vacancy (3−), −0.28 eV for Y on Ta (2−), 1.39 eV for O on Ba (4−), 2.67 eV for the Ta vacancy (5−), 1.25 eV for interstitial O (2−), 3.49 eV for O on Ba (3−, spin 1/2), 5.82 eV for the Ta vacancy (4−, spin 1/2), 8.54 eV for O on Ta (5−), 2.09 eV for Ba on Y (−), 6.33 eV for O on Y (3−), 8.26 eV for Ta on O (3−, spin 1), 5.60 eV for O on Ba (2−), 11.41 eV for O on Ta (4−, spin 1/2), 11.47 eV for Ba on O (4−), 9.88 eV for Y on O (3−), 11.14 eV for Ba on O (3−, spin 1/2), 3.72 eV for interstitial O (−, spin 1/2), 3.84 eV for Y on Ta (−, spin 1/2), 8.17 eV for Ta on O (2−, spin 1/2), 13.70 eV for O on Ta (3−, spin 1), 9.18 eV for O on Y (2−, spin 1/2), 9.88 eV for Y on O (2−, spin 1/2), 10.94 eV for Ba on O (2−), 16.38 eV for O on Ta (2−, spin 1/2), 8.37 eV for Ta on O (−, spin 1), 10.07 eV for Y on O (−), 10.87 eV for Ba on O (−, spin 1/2), 12.89 eV for O on Y (−) and 19.72 eV for O on Ta (−, spin 1). Where a defect costs more at a greater charge, by these energies it never takes that charge with the Fermi level in the gap. For O on Y (5−) and O on Ta (7−) there is only a rough estimate from PBEsol, by which each would pin the Fermi level later. Around the Ba vacancy (2−), its 12 nearest O (at first 2.85 to 3.15 Å away) move about 0.15 Å outwards.", "O on Ba (2+), O on Ba (+), O on Y (3+), O on Y (2+), O on Ta (3+) and O on Ta (2+) are left out, since each doesn't hold that charge here, and takes electrons from the valence band or from distant atoms. Whether a defect holds a charge was tested only in PBEsol or r²SCAN, so a state that is left out might be held with the Fermi level between r²SCAN's band edge and HSE06's. A hole or an electron in a wide orbital that is made of a band's own states is taken to move with that band's edge from r²SCAN to HSE06. The formation energies above include that change, which is 0.73 eV for interstitial Ba (3+, spin 1/2), 0.56 eV for Ba on O (4−) and 0.28 eV for Ba on O (3−, spin 1/2)."]}, "run_times": {"this_property": ["Our DFT code, HSE06 single point with band energies (10 atoms, 4×4×4 k-mesh, bands at 2 k-points): 33 s on 16 vCPUs (Intel Xeon).", "Our DFT code, r²SCAN single point with band energies (10 atoms, 5×5×5 k-mesh, bands at 4 k-points): 14 s on 4 vCPUs (Intel Xeon).", "Our DFT code, r²SCAN DFPT Γ-point phonons, permittivity and Born charges with their ground state (10 atoms, 4×4×4 k-mesh, further k-points of its own for the field's response): 20 s on 16 vCPUs (AMD EPYC).", "pydefect, finite-size charge corrections, 199 runs: 1 to 4 s each on 4 vCPUs, summing to 7.8 min.", "Its runs, timed or not, include those on the perfect crystal, and any on an element, but not those behind its hull of competing phases."]}}